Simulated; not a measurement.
{"formula": "Fe4Co3Rh", "space_group": "P4/mmm", "property": "magnetic moments under pressure", "method": {"name": "r²SCAN, from cells of slightly less and more volume with the shape and atoms relaxed, at 0 K", "program": "dft", "known_error": "In our tests of r²SCAN on three strongly magnetic metals, the net moment's fall with pressure was within 12% of the measured one in two of them, but three times too small in YFe₂, and in 29 crystals whose d ln m/d ln V was 1 or more, another meta-GGA found no magnetic order in half, and typically differed by a factor of two in the rest."}, "notes": ["The remaining notes are on the crystal's structure and ground state.", "r²SCAN puts the magnetic metals Cr, Fe and Co too low in energy beside many of their compounds, so one that has been made can seem unstable, most of all where that element is among its competing phases.", "r²SCAN can give a metal moments that are too large, or that the real one lacks, and can choose the wrong order."], "caution": "The crystal's structure or ground state is in some doubt; see the notes after the results.", "values": {"log_moment_slope_with_log_volume": 0.33, "hydrostatic_bulk_modulus_GPa": 203}, "structure": {"cell": {"a": 4.069, "c": 5.786}, "sites": [["Fe", "4i", 0, 0.5, 0.2417], ["Co", "1a", 0, 0, 0], ["Co", "1b", 0, 0, 0.5], ["Co", "1c", 0.5, 0.5, 0], ["Rh", "1d", 0.5, 0.5, 0.5]], "relaxed_in": "r²SCAN", "starting_structure": "a calculated one from the Alexandria database"}, "ground_state": {"method": "r²SCAN", "program": "dft", "energy_above_hull_meV_per_atom": 20, "magnetic_order": "ferromagnetic"}, "notes_on_the_results": {"notes": ["With 2% less and more volume (steps of 0.02 in ln V), and the shape and atoms relaxed, in the same magnetic order, the pressure changes by +4.27 and −3.86 GPa, which is a bulk modulus of 203 GPa. Each 1% of volume changes a by 0.33% and c by 0.34%.", "The integral of the spin density's size, which is 2.60 μB per atom, changes by −0.66% when squeezed and by +0.68% when stretched, so d ln m/d ln V is 0.33. The net moment changes by −0.082 and +0.087 μB per formula unit.", "The remaining notes are on the crystal's structure and ground state.", "The ground state leaves out spin–orbit coupling, which is strong on Rh, and can change or remove the moments, and with them the order and any gap."]}, "run_times": {"this_property": ["r²SCAN relaxation in a fixed cell, 5 runs (8 atoms, 864 k-points, spin-polarised): from 16 s (1 step) to 26 s (3 steps) on 16 vCPUs (Intel Xeon), summing to 1.7 min."]}}